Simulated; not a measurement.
{"formula": "CsOsNbO6", "space_group": "Imma", "property": "a calculation that gave no result", "of": {"calculation": "magnetocrystalline anisotropy", "settings": {"functional": "r2SCAN", "self-consistent": false}}, "method": {"name": "magnetocrystalline anisotropy, for the crystal as relaxed in r²SCAN", "program": "dft"}, "notes": ["The remaining notes are on the crystal's structure and ground state.", "Without a U, r²SCAN can turn an insulating oxide or halide with moments into a metal.", "The magnetic orders were compared without spin–orbit coupling, which is strong on Os, and can change which is lowest.", "r²SCAN can give a metal moments that are too large, or that the real one lacks, and can choose the wrong order."], "caution": "The crystal's structure or ground state is in some doubt; see the notes after the results.", "structure": {"cell": {"a": 7.227, "b": 7.393, "c": 10.363}, "sites": [["Cs", "4e", 0, 0.25, 0.625], ["Os", "4c", 0.25, 0.25, 0.25], ["Nb", "4a", 0, 0, 0], ["O", "4e", 0, 0.25, 0.3119], ["O", "4e", 0, 0.25, 0.9362], ["O", "16j", 0.1921, 0.0693, 0.127]], "relaxed_in": "r²SCAN", "starting_structure": "a calculated one from the Alexandria database"}, "ground_state": {"method": "r²SCAN", "program": "dft", "energy_above_hull_meV_per_atom": 15, "magnetic_order": "ferromagnetic", "kind_of_order_is_decided_in_this_method": false}, "notes_on_the_results": {"notes": ["The anisotropy is not settled, since the spins' response to spin–orbit coupling could not be solved.", "The remaining notes are on the crystal's structure and ground state.", "The magnetic order is undecided, since the lowest states are too close to rank with confidence."]}, "run_times": {"this_calculation": ["r²SCAN single point with force-theorem magnetic anisotropy, stopped by an error (18 atoms, 5×5×5 k-mesh, spin-polarised): 23 s on 16 vCPUs (AMD EPYC)."]}}